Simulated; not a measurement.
{"title": "Sn (second layer) + Si (top layer) → Sn (top layer) + Si (second layer), on Cl-covered Si(001)-2×1", "sort": "direct exchange between the top two layers", "process": "epitaxy on Si from the vapour, or its doping, pretreatment or contamination", "equation": "Sn (second layer) + Si (top layer) → Sn (top layer) + Si (second layer)", "surface": "Cl-covered Si(001)-2×1: rows of dimers, eight to a cell. Each dangling bond bears Cl.", "series": [{"series": "direct exchange between the top two layers, as the cover changes (dopant: Sn; crystal: Si; face: (001)-2×1)", "what_changes": "the cover", "here": "Cl"}, {"series": "direct exchange between the top two layers, as the dopant changes (crystal: Si; face: (001)-2×1; cover: Cl)", "what_changes": "the dopant", "here": "Sn"}, {"series": "direct exchange between the top two layers, as the crystal changes (dopant: Sn; face: (001)-2×1; cover: Cl)", "what_changes": "the crystal", "here": "Si"}, {"series": "direct exchange between the top two layers, as the strain changes (dopant: Sn; crystal: Si; face: (001)-2×1; cover: Cl)", "what_changes": "the strain", "here": "none"}], "method": {"slab": "The slab has 7 atomic layers, and was built at the bulk's r²SCAN+rVV10 lattice constants. Its lowest two layers are held, as is the underside's ending of H. The top's reconstruction and cover were chosen, and weren't tested against others. For this record DFT relaxed all but the 64 held atoms of the slab's 160 (SnSi₁₁₁H₃₂Cl₁₆), in a periodic cell of 15.37 by 15.37 Å at 90° (2.36 nm²) that is 25 Å high.", "dft": "Plane-wave PAW DFT in our DFT code, with a cutoff of 510 eV (around which the plane waves fade out), the single k-point (0.25, 0.25), Gaussian smearing of 0.02 eV and a dipole correction. Structures were converged on r²SCAN+rVV10's own forces, to 0.03 eV/Å unless a doubt says otherwise, by our optimiser, in which a learned potential only chooses the next point. Each energy is then a single point with a search for lower electronic states, magnetic ones included. The values in HSE06-D3(BJ), rev-vdW-DF2 and RPBE are such single points on r²SCAN+rVV10's structures, and not those methods' own minima or saddles. RPBE has no dispersion term, so can put a state that dispersion binds, as it does a large adsorbed molecule, far too high.", "search": "Paths were searched with the potential PET-MAD (PET-MAD-S 1.6, learned from r²SCAN without spin), with D3(BJ) added. It relaxed 32 chains of images to 2 given ends, and found 32 paths, repeats included. 6 of the lowest paths were then tried in DFT. The record gives one that runs downhill from the gas if there is one, and otherwise the lowest, preferring those without side reactions. Each saddle has a negative curvature in DFT, and was followed down on both sides. A lower path, or another reaction altogether, may exist.", "zero_point_terms": "They are harmonic, from the vibrations of 8 atoms at and around the reacting bonds, with all the others held. Each is for r²SCAN+rVV10's own states, and needn't suit a method whose value is between others.", "warnings": "The optimiser's points go through the program's interface for dynamics, which can warn of a trajectory's energy whenever the search jumps to an unrelated structure. A real change of electronic state at a given structure shows against its single point, and is then listed as a doubt."}, "known_errors": ["This sort of step hasn't been checked against measurements. Where 17 of our saddles' energies from the gas were set against experiments, mostly for small molecules on silicon and metals, r²SCAN+rVV10 was off by 0.38 eV on average (70% of their mean size), and too low in 16. On the same structures the error was 0.30 eV (55%) in rev-vdW-DF2, 0.28 eV (51%) in RPBE.", "In 94 random steps of this kind, a second search with two to four times the tries found a path more than 0.1 eV lower, or one with no barrier, in 6, where barriers averaged 1.0 eV. Six slower ones hadn't ended, and neither search can find a mechanism that wasn't among its routes.", "On our structures, mostly of non-metals, VASP's single points repeated 133 of r²SCAN+rVV10's barriers to 0.008 eV on average (1% of their mean size), and 159 reaction energies to 0.012 eV (1%). A finer k-mesh moved such values by under 0.01 eV on average (under 1%), and by 0.17 eV at most.", "Energies are electronic ones, extrapolated to no smearing, with no zero-point, thermal or entropy terms and no spin–orbit coupling. They hold for this slab and coverage, and the slab's size wasn't varied for this case."], "reacting_bonds": {"site_and_mechanism": "the two bonded atoms swap places directly, with no adatom or vacancy to help"}, "outcome": "Three saddles were found on the path.", "values": [{"quantity": "barrier", "definition": "The energy of saddle 1 less that of the surface before the step. It's the path's largest rise from a minimum to a later saddle.", "eV": {"r²SCAN+rVV10": 2.91, "HSE06-D3(BJ)": 3.03, "rev-vdW-DF2": 2.64, "RPBE": 2.97}, "agreement": "The slab's 3 methods with dispersion span 0.39 eV, or 13% of r²SCAN+rVV10's value.", "zero_point_term_to_add_eV": {"r²SCAN+rVV10": -0.04}}, {"quantity": "reverse barrier", "definition": "The energy of saddle 1 less that of the path's end. It's the largest such rise on the way back from the path's end.", "eV": {"r²SCAN+rVV10": 2.91, "HSE06-D3(BJ)": 3.0, "rev-vdW-DF2": 2.65, "RPBE": 3.04}, "agreement": "The slab's 3 methods with dispersion span 0.35 eV, or 12% of r²SCAN+rVV10's value.", "zero_point_term_to_add_eV": {"r²SCAN+rVV10": -0.04}}, {"quantity": "reaction energy", "definition": "The energy of the path's end less that of the surface before the step. It's negative where the step releases energy. The product is the minimum in which this path ends, and may not be the lowest.", "eV": {"r²SCAN+rVV10": 0.0, "HSE06-D3(BJ)": 0.03, "rev-vdW-DF2": -0.01, "RPBE": -0.07}, "agreement": "The slab's 3 methods with dispersion lie on both sides of zero, and span 0.04 eV.", "zero_point_term_to_add_eV": {"r²SCAN+rVV10": -0.01}}], "rate_constants": {"about": "log₁₀ of rates in s⁻¹ over one saddle at one site, by harmonic transition-state theory. Each takes its method's energies, and r²SCAN+rVV10's quantum vibrations of the atoms that the zero-point terms cover, with those under 50 cm⁻¹ raised to that. The spread is that of the methods with dispersion. It isn't the whole error, since tunnelling, other paths, anharmonic motion and the other atoms' entropy are left out. None is given where a barrier is too low for the theory, or from a molecule that the method binds by under 3kT. They haven't been checked against measurements, and aren't rates of growth or etching.", "tables": [{"of": "From the surface before the step over saddle 1.", "rates": [{"celsius": 400, "log10_per_second": {"r²SCAN+rVV10": -8.4, "HSE06-D3(BJ)": -9.2, "rev-vdW-DF2": -6.4, "RPBE": -8.8}, "spread_in_decades": 2.8}, {"celsius": 600, "log10_per_second": {"r²SCAN+rVV10": -3.4, "HSE06-D3(BJ)": -4.1, "rev-vdW-DF2": -1.8, "RPBE": -3.7}, "spread_in_decades": 2.3}, {"celsius": 800, "log10_per_second": {"r²SCAN+rVV10": -0.3, "HSE06-D3(BJ)": -0.8, "rev-vdW-DF2": 1.0, "RPBE": -0.5}, "spread_in_decades": 1.8}, {"celsius": 1000, "log10_per_second": {"r²SCAN+rVV10": 1.9, "HSE06-D3(BJ)": 1.4, "rev-vdW-DF2": 2.9, "RPBE": 1.6}, "spread_in_decades": 1.5}]}, {"of": "Backwards from the path's end over saddle 1.", "rates": [{"celsius": 400, "log10_per_second": {"r²SCAN+rVV10": -8.6, "HSE06-D3(BJ)": -9.3, "rev-vdW-DF2": -6.7, "RPBE": -9.6}, "spread_in_decades": 2.6}, {"celsius": 600, "log10_per_second": {"r²SCAN+rVV10": -3.7, "HSE06-D3(BJ)": -4.2, "rev-vdW-DF2": -2.2, "RPBE": -4.4}, "spread_in_decades": 2.0}, {"celsius": 800, "log10_per_second": {"r²SCAN+rVV10": -0.5, "HSE06-D3(BJ)": -1.0, "rev-vdW-DF2": 0.7, "RPBE": -1.2}, "spread_in_decades": 1.7}, {"celsius": 1000, "log10_per_second": {"r²SCAN+rVV10": 1.6, "HSE06-D3(BJ)": 1.2, "rev-vdW-DF2": 2.6, "RPBE": 1.1}, "spread_in_decades": 1.4}]}]}, "notes": ["HSE06-D3(BJ)'s values are less sure, since the program warned of saddle 1 and saddle 2 (dispersion reference change)."], "states": {"about": "All of these are r²SCAN+rVV10's, unless a key names another method. An atom's number is its place in the cell, and a bonded neighbour is any atom within about 1.3 times the sum of the covalent radii, which at a saddle can be a mere contact. Energies count from the surface before the step, with any arriving gas far away. An imaginary wavenumber is from DFT's curvature along a direction that the optimiser's model gave, so its size is a lower limit. Bader's charges are left out where their basins were doubtful, and on a slab with covalent bonds between like atoms, where their signs can mislead. Löwdin's are on another scale, and are too positive by the electrons that their orbitals miss, as their mean shows. Atoms' moments are Hirshfeld's. A slab's gap and edges are those of the whole thin slab at its k-points, surface states and underside included, so they aren't the material's own. Those points omit Γ, so they can overstate even the slab's gap, and serve only to compare states. The dipole is the whole cell's, and is positive where its positive end is on top.", "in_order": [{"state": "the surface before the step", "is": "a minimum", "energy_eV": 0.0, "bonded_neighbours_Å": {"Si11": "Cl159 2.06, Si27 2.35, Si12 2.41, Sn23 2.55", "Sn23": "Si11 2.55, Si7 2.55, Si38 2.55, Si39 2.58"}, "loewdin_charges_e": {"Si11": 0.34, "Sn23": 0.13, "mean of all atoms": 0.04}, "gap_eV": {"r²SCAN+rVV10": 1.8, "HSE06-D3(BJ)": 2.27}, "band_edges_from_the_vacuum_eV": {"r²SCAN+rVV10": {"highest_filled": -6.31, "lowest_empty": -4.5}, "HSE06-D3(BJ)": {"highest_filled": -6.65, "lowest_empty": -4.38}}, "dipole_e_Å": -1.17}, {"state": "the path's start", "is": "a minimum", "energy_eV": 0.0}, {"state": "saddle 1", "is": "a saddle", "energy_eV": 2.91, "imaginary_wavenumber_per_cm": 119, "bonded_neighbours_Å": {"Si11": "Si27 2.34, Si39 2.45, Si12 2.88, Sn23 2.51", "Sn23": "Si11 2.51, Si7 2.59, Si38 2.62"}, "loewdin_charges_e": {"Si11": 0.06, "Sn23": 0.17, "mean of all atoms": 0.04}, "moments_muB": {"cell": 0.0, "Sn23": -0.35, "Si11": 0.21}, "gap_eV": {"r²SCAN+rVV10": 0.53, "HSE06-D3(BJ)": 0.76}, "dipole_e_Å": -1.12, "other_bonds_since_the_reactants": "Si11–Si39 and Si12–Cl159 formed, and Si11–Cl159 and Sn23–Si39 parted"}, {"state": "intermediate 1", "is": "a minimum", "energy_eV": 1.47, "other_bonds_since_the_reactants": "Si11–Si38, Si11–Si39, Si12–Cl159 and Sn23–Cl159 formed, and Si11–Si12, Si11–Cl159, Sn23–Si38 and Sn23–Si39 parted"}, {"state": "saddle 2", "is": "a saddle", "energy_eV": 2.47, "imaginary_wavenumber_per_cm": 49, "bonded_neighbours_Å": {"Si11": "Si39 2.37, Si38 2.40, Si7 2.47, Sn23 2.59", "Sn23": "Si11 2.59, Si22 3.05, Cl151 2.80"}, "loewdin_charges_e": {"Si11": -0.07, "Sn23": 0.58, "mean of all atoms": 0.04}, "gap_eV": {"r²SCAN+rVV10": 0.53, "HSE06-D3(BJ)": 0.87}, "dipole_e_Å": -0.85, "other_bonds_since_the_reactants": "Si7–Si11, Si11–Si38, Si11–Si39, Si12–Cl159, Si22–Sn23 and Sn23–Cl151 formed, and Si7–Sn23, Si11–Si12, Si11–Si27, Si11–Cl159, Sn23–Si38 and Sn23–Si39 parted"}, {"state": "intermediate 2", "is": "a minimum", "energy_eV": 0.28, "other_bonds_since_the_reactants": "Si7–Si11, Si11–Si38, Si11–Si39, Si12–Cl159, Sn23–Si27 and Sn23–Cl159 formed, and Si7–Sn23, Si11–Si12, Si11–Si27, Si11–Cl159, Sn23–Si38 and Sn23–Si39 parted"}, {"state": "saddle 3", "is": "a saddle", "energy_eV": 1.62, "imaginary_wavenumber_per_cm": 108, "bonded_neighbours_Å": {"Si11": "Si7 2.33, Si39 2.34, Si38 2.37, Sn23 2.62", "Sn23": "Cl159 2.43, Si11 2.62, Si27 2.62"}, "loewdin_charges_e": {"Si11": -0.06, "Sn23": 0.39, "mean of all atoms": 0.04}, "moments_muB": {"cell": 0.0, "Si12": 0.29, "Sn23": -0.29}, "gap_eV": {"r²SCAN+rVV10": 0.76, "HSE06-D3(BJ)": 1.05}, "dipole_e_Å": -1.2, "other_bonds_since_the_reactants": "Si7–Si11, Si11–Si38, Si11–Si39, Sn23–Si27 and Sn23–Cl159 formed, and Si7–Sn23, Si11–Si12, Si11–Si27, Si11–Cl159, Sn23–Si38 and Sn23–Si39 parted"}, {"state": "the path's end", "is": "a minimum", "energy_eV": 0.0, "bonded_neighbours_Å": {"Si11": "Si7 2.33, Si39 2.36, Si38 2.36, Sn23 2.57", "Sn23": "Cl159 2.34, Si11 2.57, Si27 2.57, Si12 2.63"}, "loewdin_charges_e": {"Si11": -0.06, "Sn23": 0.51, "mean of all atoms": 0.04}, "gap_eV": {"r²SCAN+rVV10": 1.82, "HSE06-D3(BJ)": 2.28}, "dipole_e_Å": -1.27, "other_bonds_since_the_reactants": "Si7–Si11, Si11–Si38, Si11–Si39, Si12–Sn23, Sn23–Si27 and Sn23–Cl159 formed, and Si7–Sn23, Si11–Si12, Si11–Si27, Si11–Cl159, Sn23–Si38 and Sn23–Si39 parted"}]}, "structures": {"about": "Positions in Å of the reacting groups and the atoms that hold them, with the vacuum along +z. The slab is periodic in its plane, so two bonded atoms may be printed a cell apart. The minima and saddles are r²SCAN+rVV10's.", "the path's start": "Si7 8.49 3.67 15.16; Si11 8.49 7.86 15.17; Si12 10.89 7.72 15.01; Si22 3.67 5.77 13.73; Sn23 7.68 5.77 13.96; Si27 7.80 9.65 13.80; Si38 5.63 5.77 12.45; Si39 9.65 5.77 12.29; Cl151 7.90 3.57 17.13; Cl159 7.91 7.96 17.14", "saddle 1": "Si7 8.51 3.52 15.24; Si11 8.58 7.38 14.14; Si12 11.29 7.69 15.08; Si22 3.68 5.73 13.64; Sn23 6.98 5.53 14.70; Si27 7.80 9.52 13.61; Si38 5.67 5.71 12.44; Si39 9.61 5.95 12.44; Cl151 8.17 3.21 17.25; Cl159 9.93 7.78 16.69", "saddle 2": "Si7 8.42 3.83 14.81; Si11 7.79 6.01 13.82; Si12 11.37 7.69 15.07; Si22 3.81 5.72 13.76; Sn23 6.11 5.76 15.77; Si27 7.75 9.29 13.85; Si38 5.82 5.76 12.46; Si39 9.62 5.85 12.33; Cl151 7.83 3.86 16.89; Cl159 9.76 7.62 16.37", "saddle 3": "Si7 8.39 3.80 14.99; Si11 7.78 5.68 13.76; Si12 11.06 7.69 14.98; Si22 3.77 5.75 13.75; Sn23 7.46 7.69 15.42; Si27 7.78 9.69 13.76; Si38 5.78 5.74 12.49; Si39 9.59 5.77 12.29; Cl151 7.66 3.86 16.91; Cl159 9.09 7.68 17.22", "the path's end": "Si7 8.40 3.78 14.98; Si11 7.74 5.66 13.76; Si12 11.02 7.69 15.05; Si22 3.75 5.76 13.76; Sn23 8.40 7.69 15.20; Si27 7.74 9.71 13.76; Si38 5.75 5.75 12.50; Si39 9.60 5.77 12.32; Cl151 7.70 3.82 16.91; Cl159 7.65 7.68 17.41"}, "run_times": ["r²SCAN+rVV10 relaxation in our DFT code, with the learned potential PET-MAD choosing the steps, 4 runs (160 atoms): 81 to 94 s each on 16 vCPUs (AMD EPYC).", "r²SCAN+rVV10 single point in our DFT code, with a search for lower electronic states, 18 runs (160 atoms): 135 to 1,335 s each on 16 vCPUs (AMD EPYC, Intel Xeon).", "search for the step's paths with the learned potential PET-MAD and D3(BJ) (160 atoms): 7,387 s on 16 vCPUs (AMD EPYC).", "r²SCAN+rVV10 search for saddles and their ends in our DFT code, with the learned potential PET-MAD choosing the steps, 2 runs (160 atoms): 8,119 to 8,473 s each on 16 vCPUs (AMD EPYC).", "rev-vdW-DF2 single point in our DFT code, with a search for lower electronic states (160 atoms): 85 s on 16 vCPUs (AMD EPYC).", "RPBE single point in our DFT code, with a search for lower electronic states (160 atoms): 77 s on 16 vCPUs (AMD EPYC).", "HSE06-D3(BJ) single point in our DFT code, with a search for lower electronic states (160 atoms): 21 s on one H200.", "rev-vdW-DF2 single points on 4 structures in our DFT code, with a search for lower electronic states (160 atoms): 465 s on 16 vCPUs (AMD EPYC).", "RPBE single points on 4 structures in our DFT code, with a search for lower electronic states (160 atoms): 753 s on 16 vCPUs (AMD EPYC).", "HSE06-D3(BJ) single points on 4 structures in our DFT code, with a search for lower electronic states (160 atoms): 87 s on one H200.", "r²SCAN+rVV10 force constants by finite differences in our DFT code, 5 runs (160 atoms): 509 to 3,332 s each on 16 vCPUs (AMD EPYC)."]}